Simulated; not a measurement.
{"formula": "CoSbS3", "space_group": "Pnma", "property": "point defect", "of": {"defect": "F on S's site", "site": ["S", "4c", 0.2813, 0.25, 0.2067]}, "method": {"name": "HSE06 supercell at one k-point, with the atoms held where r²SCAN left them after a search in PBEsol, and corrected for its size", "program": "VASP 6.6.1, with our DFT code for the band gap and the permittivities, and pydefect 0.10.1 for the correction"}, "notes": ["VASP then ran HSE06 on three of the defect's structures and on the perfect cell, with the atoms held. Those are the states that were stable in r²SCAN or might become so, and the hybrid hasn't tested any other charge. The valence-band top is the perfect cell's highest level, moved by r²SCAN's step from its k-point to the true top, and the gap of 1.1 eV is HSE06's by our DFT code. These values leave out spin–orbit coupling, which hardly changes the ground state's gap.", "Only the nearest neighbours are listed, so longer bonds may be left out.", "HSE06 may make the gap of a non-magnetic compound of Co far too wide, as it does pyrite's by over 1 eV, so levels may lie nearer one edge or both than is given."], "caution": "The crystal's structure or ground state is in some doubt; see the notes after the results.", "structure": {"cell": {"a": 8.502, "b": 3.537, "c": 12.551}, "sites": [["Co", "4c", 0.1565, 0.25, 0.0463], ["Sb", "4c", 0.0191, 0.25, 0.6653], ["S", "4c", 0.1831, 0.25, 0.4925], ["S", "4c", 0.2813, 0.25, 0.2067], ["S", "4c", 0.4991, 0.25, 0.5969]], "relaxed_in": "r²SCAN", "starting_structure": "a calculated one from the Alexandria database"}, "values": {"host_band_gap_eV": 1.05, "stable_charges": [1, -1], "further_charges_may_be_stable": true, "transition_levels": [{"charges": "+1/-1", "above_valence_band_eV": 0.61, "below_conduction_band_eV": 0.44}]}, "ground_state": {"method": "r²SCAN", "program": "our DFT code", "energy_above_hull_meV_per_atom": 36, "magnetic_order": "none"}, "notes_on_the_results": {"notes": ["Charges from +1 to −1 were calculated, in a supercell of 80 atoms whose images lie 11.1 Å apart. There, at one mean-value k-point, away from Γ, VASP relaxed 13 defect structures with PBEsol, and then, with r²SCAN, the best at each charge that the defect held. A relaxation stops, often at its first step in the second functional, once it is predicted to gain under 4 meV more in the first or 8 meV in the second, and that gain is counted. One that runs out of steps may have up to 50 meV left. The size correction (after Kumagai and Oba) uses a static permittivity of 19 to 62 by axis. Of three sites it is on the one that is lowest at a charge of +1, by 0.22 and 0.57 eV in PBEsol. Its other charges were started only there, and on another site its levels may differ.", "As the Fermi level rises through the gap, the defect's charge goes from +1 to −1. (+1/−1) lies 0.61 eV above the valence-band top and 0.44 eV below the conduction-band bottom. It takes more than one electron at once, but there the charge 0 lies 0.02 eV higher, so near that a negative U isn't shown.", "Counting from the valence-band top, the study from r²SCAN's energies, in the same gap, has (+1/0) at 0.60 eV; (0/−1) at 0.62 eV.", "At a charge of +1, it has 1 Co at 2.19 Å and 2 Sb at 2.31 to 2.36 Å, where S had 1 Co at 2.28 Å and 2 Sb at 2.51 Å, and lies 0.5 Å off the site. At a charge of −1, it has 1 Sb at 2.12 Å and 1 Co at 2.21 Å, where S had 1 Co at 2.28 Å and 2 Sb at 2.51 Å (of which 1 Sb is now 3.01 Å away), and lies 0.5 Å off the site.", "The remaining notes are on the crystal's structure and ground state.", "In r²SCAN, a gap as narrow as this crystal's is often half the real one, or less."], "on_the_method": {"known_error": "Twenty donors' levels were 0.13 eV from measured ones on average, but the eight deeper than 0.1 eV were 0.3 off and the worst 1.2."}}, "run_times": {"this_property": ["Our DFT code, r²SCAN single point (20 atoms, 32 k-points): 16 s on 4 vCPUs (Intel Xeon).", "Our DFT code, r²SCAN single point (20 atoms, 165 k-points): 17 s on 16 vCPUs (Intel Xeon).", "Our DFT code, HSE06 single point with band energies (20 atoms, 48 k-points, bands at 5 k-points): 94 s on 32 vCPUs (AMD EPYC).", "Our DFT code, r²SCAN single point with band energies (20 atoms, 64 k-points, bands at 4 k-points): 33 s on 4 vCPUs (Intel Xeon).", "Our DFT code, r²SCAN DFPT Γ-point phonons, permittivity and Born charges with their ground state (20 atoms, 60 k-points, further k-points of its own for the field's response): 5.7 min on 16 vCPUs (Intel Xeon).", "Our DFT code, r²SCAN DFPT Γ-point phonons with their ground state (20 atoms, 240 k-points): 4.7 min on 16 vCPUs (Intel Xeon).", "pydefect, finite-size charge corrections, 15 runs: 2 to 4 s each on 4 vCPUs, summing to 40 s.", "Its runs, timed or not, include those on the perfect crystal, and the semilocal search for the defect's structures."]}}